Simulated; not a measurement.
{"formula": "Cs2AgIrF6", "space_group": "Fm-3m", "property": "relaxed structure and formation energy", "method": {"name": "r²SCAN", "program": "our DFT code", "known_error": "On oxides and halides in our tests, it missed measured formation enthalpies by 0.07 eV per atom and volumes by 1% on average. Its competing phases and elements may have used any of our builds. Put on one zero, their energies agreed within 0.13 meV per atom in nine of ten, but about one magnetic run in fifty ended in another state."}, "notes": ["A learned potential took the relaxation's first steps, and DFT finished it. No distortion of lower symmetry was looked for, except any that an order of spins or orbitals brings, so the crystal may be unstable against one.", "The values with spin–orbit coupling rest on a further run, with no atom moved. All the others leave it out. In our tests on six compounds, our DFT code and VASP differed by 0.01 eV per atom on average in the coupling's effect on the formation energy.", "The hull is built from a list of measured and predicted phases of these elements, in the same method. Most of those were relaxed by a learned potential and then loosely by DFT, which in a few left the potential's cell as it was.", "In our tests the cohesive energies of 22 transition metals missed by 0.4 eV per atom on average, and a compound carries its elements' errors in proportion.", "The formation energy is relative to bcc Cs, fcc Ag, fcc Ir and F₂ molecules.", "Our list of phases has no other structure of this formula, so none was compared.", "The relaxed crystal is itself among the listed phases, one from the Materials Project.", "r²SCAN puts Cu's and Ag's filled d levels too high, so such a compound's gap is typically 1 to 2 eV too narrow, and can close.", "With spin–orbit coupling a gap in r²SCAN is usually too narrow, so it needn't be nearer the real one than the gap without."], "structure": {"cell": {"a": 8.898}, "sites": [["Cs", "8c", 0.25, 0.25, 0.25], ["Ag", "4a", 0, 0, 0], ["Ir", "4b", 0.5, 0.5, 0.5], ["F", "24e", 0.272, 0, 0]], "relaxed_in": "r²SCAN", "before_relaxation": {"source": "a calculated one from the Alexandria database", "space_group": "Fm-3m", "cell": {"a": 9.056}, "sites": [["Cs", "8c", 0.25, 0.25, 0.25], ["Ag", "4a", 0, 0, 0], ["Ir", "4b", 0.5, 0.5, 0.5], ["F", "24e", 0.273, 0, 0]]}}, "values": {"formation_energy_eV_per_atom": -2.165, "energy_above_hull_meV_per_atom": 37, "cohesive_energy_eV_per_atom": 3.83, "band_gap_eV": 2.01, "gap_is_direct": true, "least_direct_gap_eV": 2.01, "density_g_per_cm3": 6.41, "volume_Å3_per_atom": 17.61, "magnetic_order": "none", "formation_energy_with_spin_orbit_eV_per_atom": -2.177, "band_gap_with_spin_orbit_eV": 1.67, "least_direct_gap_with_spin_orbit_eV": 1.67, "dimensions_of_bonding": 3, "is_polar": false, "nearest_neighbours_Å": {"Ir–F": 2.03, "Ag–F": 2.42, "Cs–F": 3.15}, "neighbours": {"Cs": "12 F at 3.15 Å [CsF₁₂ cuboctahedron]", "Ag": "6 F at 2.42 Å [AgF₆ octahedron]", "Ir": "6 F at 2.03 Å [IrF₆ octahedron]", "F": "1 Ir at 2.03 Å, 1 Ag at 2.42 Å (Ir–F–Ag 180°) and 4 Cs at 3.15 Å"}, "shortest_distances_of_other_pairs_Å": {"Cs–Ag": 3.85, "Cs–Ir": 3.85}, "lowest_mixture_of_other_formulas": [{"formula": "Cs2IrF6", "space_group": "P-3m1", "share_of_atoms": 0.9, "formation_energy_eV_per_atom": -2.447, "structure_is_from": "the Materials Project"}, {"formula": "Ag", "share_of_atoms": 0.1}], "energy_above_that_mixture_meV_per_atom": 37}, "notes_on_the_results": {"notes": ["Through its 6 F, Ag shares corners with 6 Ir. Through its 6 F, Ir shares corners with 6 Ag. That count leaves out Cs.", "No moments survive from a start with parallel spins.", "The band gap is direct, at X."]}, "run_times": {"relaxation_and_ground_state": ["The learned potential PET-MAD, first guess at the structure, which DFT may not use (10 atoms): 9 s on 4 vCPUs (AMD EPYC).", "Our DFT code, r²SCAN single point, 3 runs (10 atoms): from 7 s (6×6×6 k-mesh) to 15 s (4×4×4 k-mesh, spin-polarised) on 4 vCPUs (Intel Xeon), summing to 32 s.", "Our DFT code, r²SCAN relaxation (10 atoms, 4×4×4 k-mesh, 5 steps): 10 s on 4 vCPUs (Intel Xeon).", "Our DFT code, r²SCAN single point with band energies, 3 runs (10 atoms, 4×4×4 k-mesh): from 6 s (bands at 11 k-points) to 13 s (bands at 13 k-points) on 4 vCPUs (Intel Xeon), summing to 28 s.", "Our DFT code, r²SCAN+SOC single point with band energies (10 atoms, 4×4×4 k-mesh, bands at 6 k-points): 20 s on 4 vCPUs (Intel Xeon).", "Our DFT code, r²SCAN+SOC single point with band energies (10 atoms, 4×4×4 k-mesh, with a search for the band edges over many further k-points): 8 s on 16 vCPUs (Intel Xeon).", "Together these used 8.7 vCPU-minutes."]}}